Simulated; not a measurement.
{"formula": "Ta5Ga2Sn", "space_group": "Fmmm", "property": "optical response and colour of a metal", "method": {"name": "r²SCAN", "program": "dft", "known_error": "In our tests on 21 metals, its reflectance near 633 nm missed the measured one by 4 percentage points in the median, but by 19 to 28 in copper, TiN and AuAl₂, and in an earlier test by 38 in VN."}, "notes": ["The spectrum is that of independent particles, without local fields or spin–orbit coupling. The free electrons' damping isn't calculated, but taken as 0.1 eV. The transitions between bands are smeared by 0.1 eV, and their lifetimes, which would smooth peaks and dips, are left out.", "A reflectance is a flat surface's at normal incidence, and the colour is that of its mirror reflection in daylight. They and ε are means over polarisations. The film is free-standing and has that mean ε, and the sunlight is AM1.5G. The sphere is far smaller than the wavelength, and a value for a range is a mean over photon energy.", "The lowest plasmon is taken as the first energy at which ε₁ rises through zero with an ε₂ under 2, or under 5 if that zero is sharp. The strongest peak of energy loss can lie far higher. Over 8 eV ε₁ often grazes zero, so the plasmon can be many eV wide, and another zero could have counted. Its energy hasn't been tested against measurement.", "The remaining notes are on the crystal's structure and ground state.", "r²SCAN puts grey tin, the reference for Sn, about 0.1 eV per atom too far below white tin, the metal (against the real difference in Mehl et al., arXiv:2010.07168). So a metal's formation energy can be about 0.1 eV too high for each Sn atom, as our fit to measured intermetallics also finds, with a wide scatter. That changes its energy above the hull only where elemental Sn is a competing phase."], "values": {"unscreened_plasma_energy_of_free_electrons_eV": 2.97, "least_unscreened_plasma_energy_over_polarisations_eV": 2.48, "polarisation_of_plasmon_and_onset": "along a", "lowest_plasmon_eV": 19.88, "interband_onset_eV": null, "reflectance_percent": {"450 nm": 49, "550 nm": 51, "633 nm": 52, "650 nm": 52}, "permittivity_at_633_nm": {"ε1": 5.8, "ε2": 22}, "interband_ε2": {"0.5 eV": 64, "0.75 eV": 32, "1 eV": 28, "1.25 eV": 28, "1.5 eV": 24, "2 eV": 21, "3 eV": 17, "5 eV": 11}, "colour_CIELAB": {"L*": 76, "a*": 1, "b*": 2, "C*": 2}, "sunlight_absorbed_by_an_opaque_piece_percent": 46, "daylight_through_a_10_nm_film_percent": 22, "width_of_hyperbolic_range_eV": 0.0, "absorption_of_a_small_sphere_in_water_um2_per_um3": {"400 to 700 nm": 12, "700 to 1350 nm": 4.8}, "mean_interband_ε2_from_800_to_2500_nm": 32}, "structure": {"cell": {"a": 5.15, "b": 14.565, "c": 14.807}, "sites": [["Ta", "8g", 0.2456, 0, 0], ["Ta", "16m", 0, 0.1057, 0.17], ["Ta", "16m", 0, 0.1822, 0.399], ["Ga", "8f", 0.25, 0.25, 0.25], ["Ga", "8h", 0, 0.165, 0], ["Sn", "8i", 0, 0, 0.3302]], "relaxed_in": "r²SCAN", "starting_structure": "a calculated one from the Materials Project"}, "ground_state": {"method": "r²SCAN", "program": "dft", "energy_above_hull_meV_per_atom": 16, "magnetic_order": "none"}, "notes_on_the_results": {"notes": ["The free electrons' plasma energy is 2.97 eV (3.6 along a, 2.7 along b and 2.5 along c). The plasmon is given for light polarised along a, where the crystal conducts best. That polarisation's ε₁ first rises through zero at 0.95 eV, but with an ε₂ of 32 that is too damped to count as a plasmon. The lowest zero that is sharp, or has little loss, is the plasmon at 19.88 eV.", "For light polarised along a, the ε₂ of the transitions between bands is already over 1 at 0.3 eV, the lowest energy that is looked at, so no onset is given. A clear window, in which it stays under 1 just above the plasmon, is looked for only where the plasmon lies under 5 eV.", "At 633 nm, depending on the polarisation, it reflects 53% along a, 51% along b and 51% along c, a contrast of 2 points.", "The absorption of a small sphere of it in water has no strong, clear peak between 0.5 and 5 eV, but rises to 45 μm² per μm³ by 5 eV. The sphere's plasmon needs ε₁ near −3.5 and a small ε₂.", "From 3.55 eV to 4.80 eV, ε₁ is negative for one polarisation and positive for another, and that is the widest of several such stretches. But to count as hyperbolic it has to be larger in size than ε₂ in both, and no such range is 0.05 eV wide. Within that stretch it comes nearest at 4.15 eV, where ε is −2.1 + 14i along a, 1.4 + 12i along b and 1.9 + 13i along c."]}, "run_times": {"this_property": ["r²SCAN single point with independent-particle optics (16 atoms, 225 k-points, 239 bands, k·p interpolation between the k-points): 7.6 min on 4 vCPUs (Intel Xeon)."]}}